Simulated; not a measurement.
{"series": "HF splitting across the bonds of hydrogenated amorphous carbon (a-C:H) with 36% H", "what_changes": "the bond", "about": "These values are gathered from the members' own records, and the series may have further members that aren't given here. A pair of members is compared in the methods that have both. The methods disagree on it if two put it in opposite orders, each by more than any stated margin, and it's otherwise too close to tell if one is within that margin. Signs are counted likewise. A percentage is null where the mean size is within the margin. Agreement between methods doesn't show that they're right.", "quantities": [{"quantity": "the lowest top over the free gas, in eV", "methods_and_checks": ["Plane-wave PAW DFT in VASP 6.6.1, at Γ, in periodic amorphous cells with no surface, which a learned potential quenched or annealed and DFT relaxed. The learned potential PET-MAD searched the bonds, and r²SCAN+rVV10 repeated a few. The other methods are single points at its structures. A molecule H–Y splits across a bond M–X, to give M–Y and X–H. It reacts, with no second one to help it, and energies have no zero-point term. A top is a path's highest saddle, and its barrier counts from the lowest minimum found before it, inside the film. A lowest value is among the few bonds that DFT repeated, and a typical one is a mean over about three near the potential's median. Energies over the free gas include the strain of making room in a cell of fixed volume, which a surface would spare, and which can outweigh the bonds' own energies in a dense film or for a large molecule. At a metal, Y usually ends among several cations, of which M is only one and needn't be the nearest, so a film's different bonds can give much the same products. In a silicate X may have no second Si, so that the reaction there cuts no bridge between two Si. These reactions missed our thin check against measurements: the lowest energies of reaction were about 1.1 eV (530%) too low, the measured ones lay between our lowest and typical ones, and one of three orders was wrong. In small molecules all four functionals put such tops about 0.2 eV (15%) under CCSD(T)'s, so their agreement doesn't bound the error. A typical value is also unsure by about 0.2 eV (11 to 27%), from the choice of bonds. In films with a metal, a harder search moved values by up to 0.4 eV (about half their size), and a large molecule's typical ones by far more."], "agreement": {"margin": 0.1, "all methods": {"on_each_pair's_order": {"agree": 1, "disagree": 0}}, "r²SCAN against r²SCAN+rVV10": {"on_each_pair's_order": {"agree": 1, "disagree": 0}, "mean_difference": 0.18, "mean_absolute_difference_as_percent_of_the_mean_size": 16.5}, "rev-vdW-DF2 against r²SCAN+rVV10": {"on_each_pair's_order": {"agree": 1, "disagree": 0}, "mean_difference": 0.02, "mean_absolute_difference_as_percent_of_the_mean_size": 3.7}, "PBE0-D3(BJ) against r²SCAN+rVV10": {"on_each_pair's_order": {"agree": 1, "disagree": 0}, "mean_difference": 0.32, "mean_absolute_difference_as_percent_of_the_mean_size": 29.4}}}, {"quantity": "the barrier at the bond with the lowest top, in eV", "methods_and_checks": ["Plane-wave PAW DFT in VASP 6.6.1, at Γ, in periodic amorphous cells with no surface, which a learned potential quenched or annealed and DFT relaxed. The learned potential PET-MAD searched the bonds, and r²SCAN+rVV10 repeated a few. The other methods are single points at its structures. A molecule H–Y splits across a bond M–X, to give M–Y and X–H. It reacts, with no second one to help it, and energies have no zero-point term. A top is a path's highest saddle, and its barrier counts from the lowest minimum found before it, inside the film. A lowest value is among the few bonds that DFT repeated, and a typical one is a mean over about three near the potential's median. Energies over the free gas include the strain of making room in a cell of fixed volume, which a surface would spare, and which can outweigh the bonds' own energies in a dense film or for a large molecule. At a metal, Y usually ends among several cations, of which M is only one and needn't be the nearest, so a film's different bonds can give much the same products. In a silicate X may have no second Si, so that the reaction there cuts no bridge between two Si. These reactions missed our thin check against measurements: the lowest energies of reaction were about 1.1 eV (530%) too low, the measured ones lay between our lowest and typical ones, and one of three orders was wrong. In small molecules all four functionals put such tops about 0.2 eV (15%) under CCSD(T)'s, so their agreement doesn't bound the error. A typical value is also unsure by about 0.2 eV (11 to 27%), from the choice of bonds. In films with a metal, a harder search moved values by up to 0.4 eV (about half their size), and a large molecule's typical ones by far more."], "agreement": {"margin": 0.1, "all methods": {"on_each_pair's_order": {"agree": 1, "disagree": 0}}, "r²SCAN against r²SCAN+rVV10": {"on_each_pair's_order": {"agree": 1, "disagree": 0}, "mean_difference": 0.025, "mean_absolute_difference_as_percent_of_the_mean_size": 1.7}, "rev-vdW-DF2 against r²SCAN+rVV10": {"on_each_pair's_order": {"agree": 1, "disagree": 0}, "mean_difference": -0.055, "mean_absolute_difference_as_percent_of_the_mean_size": 3.7}, "PBE0-D3(BJ) against r²SCAN+rVV10": {"on_each_pair's_order": {"agree": 1, "disagree": 0}, "mean_difference": 0.22, "mean_absolute_difference_as_percent_of_the_mean_size": 14.8}}}, {"quantity": "the lowest energy of reaction, in eV", "methods_and_checks": ["Plane-wave PAW DFT in VASP 6.6.1, at Γ, in periodic amorphous cells with no surface, which a learned potential quenched or annealed and DFT relaxed. The learned potential PET-MAD searched the bonds, and r²SCAN+rVV10 repeated a few. The other methods are single points at its structures. A molecule H–Y splits across a bond M–X, to give M–Y and X–H. It reacts, with no second one to help it, and energies have no zero-point term. A top is a path's highest saddle, and its barrier counts from the lowest minimum found before it, inside the film. A lowest value is among the few bonds that DFT repeated, and a typical one is a mean over about three near the potential's median. Energies over the free gas include the strain of making room in a cell of fixed volume, which a surface would spare, and which can outweigh the bonds' own energies in a dense film or for a large molecule. At a metal, Y usually ends among several cations, of which M is only one and needn't be the nearest, so a film's different bonds can give much the same products. In a silicate X may have no second Si, so that the reaction there cuts no bridge between two Si. These reactions missed our thin check against measurements: the lowest energies of reaction were about 1.1 eV (530%) too low, the measured ones lay between our lowest and typical ones, and one of three orders was wrong. In small molecules all four functionals put such tops about 0.2 eV (15%) under CCSD(T)'s, so their agreement doesn't bound the error. A typical value is also unsure by about 0.2 eV (11 to 27%), from the choice of bonds. In films with a metal, a harder search moved values by up to 0.4 eV (about half their size), and a large molecule's typical ones by far more."], "agreement": {"margin": 0.1, "all methods": {"on_each_pair's_order": {"agree": 1, "disagree": 0}}, "r²SCAN against r²SCAN+rVV10": {"on_each_pair's_order": {"agree": 1, "disagree": 0}, "mean_difference": 0.165, "mean_absolute_difference_as_percent_of_the_mean_size": 15.1}, "rev-vdW-DF2 against r²SCAN+rVV10": {"on_each_pair's_order": {"agree": 1, "disagree": 0}, "mean_difference": 0.18, "mean_absolute_difference_as_percent_of_the_mean_size": 16.5}, "PBE0-D3(BJ) against r²SCAN+rVV10": {"on_each_pair's_order": {"agree": 1, "disagree": 0}, "mean_difference": 0.1, "mean_absolute_difference_as_percent_of_the_mean_size": 9.2}}}, {"quantity": "a typical top over the free gas, in eV", "methods_and_checks": ["Plane-wave PAW DFT in VASP 6.6.1, at Γ, in periodic amorphous cells with no surface, which a learned potential quenched or annealed and DFT relaxed. The learned potential PET-MAD searched the bonds, and r²SCAN+rVV10 repeated a few. The other methods are single points at its structures. A molecule H–Y splits across a bond M–X, to give M–Y and X–H. It reacts, with no second one to help it, and energies have no zero-point term. A top is a path's highest saddle, and its barrier counts from the lowest minimum found before it, inside the film. A lowest value is among the few bonds that DFT repeated, and a typical one is a mean over about three near the potential's median. Energies over the free gas include the strain of making room in a cell of fixed volume, which a surface would spare, and which can outweigh the bonds' own energies in a dense film or for a large molecule. At a metal, Y usually ends among several cations, of which M is only one and needn't be the nearest, so a film's different bonds can give much the same products. In a silicate X may have no second Si, so that the reaction there cuts no bridge between two Si. These reactions missed our thin check against measurements: the lowest energies of reaction were about 1.1 eV (530%) too low, the measured ones lay between our lowest and typical ones, and one of three orders was wrong. In small molecules all four functionals put such tops about 0.2 eV (15%) under CCSD(T)'s, so their agreement doesn't bound the error. A typical value is also unsure by about 0.2 eV (11 to 27%), from the choice of bonds. In films with a metal, a harder search moved values by up to 0.4 eV (about half their size), and a large molecule's typical ones by far more."], "agreement": {"margin": 0.1, "all methods": {"on_each_pair's_order": {"agree": 1, "disagree": 0}}, "r²SCAN against r²SCAN+rVV10": {"on_each_pair's_order": {"agree": 1, "disagree": 0}, "mean_difference": 0.19, "mean_absolute_difference_as_percent_of_the_mean_size": 7.3}, "rev-vdW-DF2 against r²SCAN+rVV10": {"on_each_pair's_order": {"agree": 1, "disagree": 0}, "mean_difference": -0.04, "mean_absolute_difference_as_percent_of_the_mean_size": 2.7}, "PBE0-D3(BJ) against r²SCAN+rVV10": {"on_each_pair's_order": {"agree": 1, "disagree": 0}, "mean_difference": 0.405, "mean_absolute_difference_as_percent_of_the_mean_size": 15.5}}}, {"quantity": "a typical barrier, in eV", "methods_and_checks": ["Plane-wave PAW DFT in VASP 6.6.1, at Γ, in periodic amorphous cells with no surface, which a learned potential quenched or annealed and DFT relaxed. The learned potential PET-MAD searched the bonds, and r²SCAN+rVV10 repeated a few. The other methods are single points at its structures. A molecule H–Y splits across a bond M–X, to give M–Y and X–H. It reacts, with no second one to help it, and energies have no zero-point term. A top is a path's highest saddle, and its barrier counts from the lowest minimum found before it, inside the film. A lowest value is among the few bonds that DFT repeated, and a typical one is a mean over about three near the potential's median. Energies over the free gas include the strain of making room in a cell of fixed volume, which a surface would spare, and which can outweigh the bonds' own energies in a dense film or for a large molecule. At a metal, Y usually ends among several cations, of which M is only one and needn't be the nearest, so a film's different bonds can give much the same products. In a silicate X may have no second Si, so that the reaction there cuts no bridge between two Si. These reactions missed our thin check against measurements: the lowest energies of reaction were about 1.1 eV (530%) too low, the measured ones lay between our lowest and typical ones, and one of three orders was wrong. In small molecules all four functionals put such tops about 0.2 eV (15%) under CCSD(T)'s, so their agreement doesn't bound the error. A typical value is also unsure by about 0.2 eV (11 to 27%), from the choice of bonds. In films with a metal, a harder search moved values by up to 0.4 eV (about half their size), and a large molecule's typical ones by far more."], "agreement": {"margin": 0.1, "all methods": {"on_each_pair's_order": {"agree": 1, "disagree": 0}}, "r²SCAN against r²SCAN+rVV10": {"on_each_pair's_order": {"agree": 1, "disagree": 0}, "mean_difference": 0.015, "mean_absolute_difference_as_percent_of_the_mean_size": 0.5}, "rev-vdW-DF2 against r²SCAN+rVV10": {"on_each_pair's_order": {"agree": 1, "disagree": 0}, "mean_difference": -0.145, "mean_absolute_difference_as_percent_of_the_mean_size": 5.2}, "PBE0-D3(BJ) against r²SCAN+rVV10": {"on_each_pair's_order": {"agree": 1, "disagree": 0}, "mean_difference": 0.275, "mean_absolute_difference_as_percent_of_the_mean_size": 9.9}}}, {"quantity": "a typical energy of reaction, in eV"}]}